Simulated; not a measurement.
{"material": "amorphous SiO₂/largely crystalline HfO₂ with an oxide layer of 75% Ta and 25% B", "family": "dipole layers between amorphous silica and largely crystalline hafnia", "design": {"dopant": "Ta", "codopant": "B", "share": 25}, "added_cations_1e14_per_cm2": {"B": 1.81, "Ta": 5.44}, "method": "Learned potentials made this structure. NEP89 quenched the two films, and PET-MAD relaxed them, and then, with every mass set to 25 u, melted the middle of the stack at 5000 K, held it at 3200 K for 4.5 ps, cooled it to 1400 K in 9 ps and then to 100 K, and relaxed it. r²SCAN at 500 eV (PAW, Γ point, dipole correction) then relaxed it for up to 12 steps, towards 0.12 eV/Å. Atoms tagged 0 stayed where the potentials put them, and those tagged 2 moved as one body. The undoped stacks' and crystalline oxides' values were calculated beforehand in the DFT code, with the same PAW files. A threshold shift is the vacuum step of a blank, which is the same stack with a layer of HfO₂, less this stack's.", "check_against_measurements": "This method missed its check: for six elements, differences between mean shifts were 0.32 V off, where 0.25 was allowed and predicting no change gives 0.44. That supports a large change's direction, and not its size. The other quantities are unchecked.", "limits": "There is no silicon channel, gate metal or fixed charge, and the layer was put at the interface by hand. The potentials have no explicit long-range electrostatics. PET-MAD's energies favour large dipoles more than r²SCAN's do, so it probably exaggerates differences between layers. The slab's free faces can set its gap. The melt's height is fixed by an assumed volume for each oxide, which the added thickness mostly repeats.", "note": "This is one small glass. Its step scatters from glass to glass by 0.6 to 1.2 V, depending on the layer, so only the mean of many is a prediction. A state's shares are as the DFT code divides it among the atoms, and another division would give other shares.", "zero_of_the_shifts": "The blank only adds HfO₂ to HfO₂, which should shift nothing, yet its vacuum step lies 0.26 ± 0.05 V from that of the stack with no layer, for an unknown cause. So the zero of these shifts is unsure by about that much, and those from the blank were mostly more negative than the measured ones. This layer's mean shift is negative from the blank and positive from the stack with no layer, so the calculation doesn't show which way it moves a threshold.", "threshold_shift_of_all_cells_V": {"mean": -0.189, "standard_error": 0.071, "cells": 127, "mean_from_the_stack_with_no_layer": 0.075}, "r2SCAN": {"vacuum_step_hafnia_less_silica_eV": -1.355, "slab_gap_eV": 4.115, "highest_filled_state_shares": {"O": 0.95, "Si": 0.01, "Hf": 0.04, "Ta": 0.01, "B": 0.0}, "lowest_empty_state_shares": {"O": 0.34, "Si": 0.0, "Hf": 0.09, "Ta": 0.56, "B": 0.01}, "threshold_shift_V": -0.041, "largest_force_left_eV_per_angstrom": 0.561, "dopants": {"B": {"effective_coordination_number": 3.0, "oxygen_bond_angstrom": 1.372, "share_of_its_oxygens_on_Si": 0.33, "share_of_its_oxygens_on_Hf": 0.5}, "Ta": {"effective_coordination_number": 4.65, "oxygen_bond_angstrom": 1.915, "share_of_its_oxygens_on_Si": 0.15, "share_of_its_oxygens_on_Hf": 0.73}}, "Si_O_Si_bridges": 42, "oxygens_on_one_Si": 12, "O_O_bonds": 0}, "structure_from_the_learned_potentials": {"cell_angstrom": [10.5, 10.5, 30.0], "elements": "O O Si O Si O O O O O Si Si O O O O O O O Si O O Si O O O O O Si O O O O Si O Si O Si O O Si O O O Si O O O Si O Si Si Si Si Si O O O O O O O O O Si Si Si Si O Si O Si O O O Hf O O O O O O O Hf Hf O O O O O Hf Hf O O O O O O Hf Hf O O Hf O Hf O O Hf Hf O Hf Hf O O Hf O Hf O O Hf O O O O O O Hf O Hf O O Hf O O O Hf O Hf Hf O O Hf Hf O O O O O O Ta O O O B B Ta O O O O O Ta Ta O O O O O Ta Ta", "tags": "11101100100001111100010011001010101110101001101101000000001100000111111121221212111222211121221111211111122112211222122221212222112211121122211211111111111111111111111111", "positions_angstrom": [[2.443, 3.369, 12.039], [10.249, 4.625, 9.764], [2.255, 0.421, 9.721], [2.556, 7.418, 8.936], [7.267, 0.952, 12.822], [10.35, 9.847, 14.619], [2.048, 0.667, 8.11], [3.734, 3.728, 6.176], [1.521, 9.533, 10.096], [0.396, 8.59, 7.892], [4.088, 7.032, 8.586], [5.14, 9.681, 7.057], [4.251, 5.845, 7.499], [0.196, 2.177, 12.916], [5.733, 0.52, 12.411], [7.115, 3.895, 12.449], [0.176, 7.276, 10.122], [0.95, 5.545, 11.917], [7.866, 5.01, 7.787], [4.957, 4.532, 6.86], [5.914, 10.472, 8.259], [8.245, 0.015, 9.428], [1.022, 4.642, 8.75], [4.654, 8.32, 7.796], [8.13, 1.474, 11.503], [6.115, 9.363, 10.451], [7.579, 8.41, 8.088], [7.849, 2.363, 8.526], [8.943, 5.66, 18.368], [9.134, 9.117, 6.015], [7.336, 2.135, 13.956], [1.551, 3.405, 7.838], [7.112, 4.452, 10.081], [1.189, 8.236, 9.24], [8.829, 7.939, 14.684], [10.271, 5.879, 10.84], [4.371, 7.805, 12.719], [7.139, 3.821, 8.606], [3.678, 5.549, 11.942], [9.204, 5.132, 5.644], [2.34, 4.833, 11.418], [6.347, 9.361, 5.982], [3.873, 10.435, 6.384], [2.283, 4.884, 9.777], [5.304, 0.283, 10.847], [7.524, 7.031, 5.901], [6.31, 6.273, 11.935], [1.466, 1.569, 10.524], [2.306, 0.413, 6.526], [3.772, 0.285, 10.329], [7.704, 5.474, 6.238], [7.001, 9.549, 9.082], [0.225, 5.644, 6.032], [2.143, 3.384, 6.296], [7.676, 8.526, 6.462], [5.615, 3.677, 8.077], [6.231, 4.824, 5.832], [2.024, 1.841, 5.792], [4.819, 6.866, 10.0], [6.038, 1.552, 10.131], [0.423, 7.21, 5.576], [0.58, 5.734, 7.625], [1.295, 9.807, 5.86], [1.266, 4.502, 5.467], [0.193, 8.676, 6.3], [4.793, 6.69, 11.612], [7.373, 5.159, 11.491], [7.653, 1.452, 9.924], [8.831, 5.886, 11.566], [8.722, 9.589, 14.86], [7.945, 10.186, 13.569], [1.581, 2.0, 12.092], [9.237, 7.069, 22.698], [2.416, 7.527, 18.2], [7.488, 9.822, 24.472], [5.74, 8.533, 24.092], [1.651, 1.721, 18.711], [2.242, 4.549, 22.509], [4.001, 6.3, 20.894], [3.992, 2.139, 24.531], [8.224, 4.302, 14.441], [3.91, 0.686, 20.653], [2.172, 0.769, 16.07], [9.244, 3.29, 24.096], [0.489, 0.705, 22.998], [5.746, 4.541, 22.512], [0.493, 2.139, 24.525], [2.463, 5.234, 19.022], [0.506, 3.481, 20.719], [7.47, 1.742, 20.993], [9.238, 8.534, 24.091], [9.454, 7.94, 20.587], [3.985, 9.823, 24.466], [7.489, 7.381, 24.519], [3.37, 10.173, 18.516], [3.675, 8.79, 20.429], [4.035, 3.328, 20.918], [9.342, 7.13, 18.794], [7.489, 5.95, 22.992], [7.342, 10.036, 18.151], [7.53, 7.192, 20.954], [8.593, 4.672, 19.566], [5.675, 7.88, 20.597], [0.476, 10.07, 17.578], [2.179, 7.272, 20.203], [3.987, 7.383, 24.518], [3.989, 4.578, 24.464], [2.15, 2.506, 20.527], [0.849, 1.038, 14.484], [0.485, 9.824, 24.463], [3.988, 5.952, 22.992], [5.948, 3.005, 17.346], [10.183, 4.965, 17.498], [7.494, 2.137, 24.533], [3.99, 0.705, 23.004], [0.491, 4.58, 24.46], [4.432, 4.825, 19.443], [5.743, 9.792, 22.514], [2.24, 7.072, 22.694], [5.744, 3.287, 24.099], [2.242, 1.819, 22.71], [6.278, 1.252, 18.384], [5.739, 7.066, 22.702], [0.442, 6.506, 20.913], [2.237, 9.795, 22.508], [9.242, 4.544, 22.509], [2.242, 3.291, 24.094], [5.743, 1.816, 22.717], [2.213, 9.262, 17.127], [0.79, 0.894, 20.939], [9.24, 1.82, 22.712], [7.491, 0.702, 23.005], [2.067, 3.78, 16.651], [8.898, 9.698, 19.464], [6.183, 3.689, 19.382], [2.238, 8.535, 24.088], [0.773, 8.9, 20.082], [5.618, 2.0, 20.284], [0.489, 5.954, 22.987], [7.494, 4.578, 24.467], [9.234, 9.795, 22.512], [9.095, 3.055, 20.558], [1.708, 5.742, 17.155], [0.49, 7.384, 24.514], [0.783, 7.654, 16.402], [6.462, 8.438, 17.297], [1.681, 7.636, 13.729], [5.093, 4.901, 17.33], [5.297, 6.89, 15.331], [3.579, 7.444, 14.469], [2.286, 0.92, 13.094], [7.803, 5.836, 17.158], [3.383, 8.927, 15.505], [7.557, 3.442, 13.626], [3.669, 10.04, 19.845], [6.076, 6.65, 17.033], [2.839, 6.093, 15.567], [5.482, 6.682, 18.945], [8.21, 10.14, 16.277], [4.537, 2.257, 16.171], [4.021, 2.765, 18.596], [9.338, 3.923, 15.921], [0.079, 0.252, 19.255], [6.2, 9.51, 19.736], [7.89, 3.187, 16.832], [10.489, 5.466, 15.036], [10.312, 2.45, 15.587], [9.415, 1.74, 19.077], [0.138, 7.276, 14.726], [2.872, 2.221, 17.123]]}, "structure_after_r2SCAN": {"cell_angstrom": [10.5, 10.5, 30.0], "elements": "O O Si O Si O O O O O Si Si O O O O O O O Si O O Si O O O O O Si O O O O Si O Si O Si O O Si O O O Si O O O Si O Si Si Si Si Si O O O O O O O O O Si Si Si Si O Si O Si O O O Hf O O O O O O O Hf Hf O O O O O Hf Hf O O O O O O Hf Hf O O Hf O Hf O O Hf Hf O Hf Hf O O Hf O Hf O O Hf O O O O O O Hf O Hf O O Hf O O O Hf O Hf Hf O O Hf Hf O O O O O O Ta O O O B B Ta O O O O O Ta Ta O O O O O Ta Ta", "tags": "11101100100001111100010011001010101110101001101101000000001100000111111121221212111222211121221111211111122112211222122221212222112211121122211211111111111111111111111111", "positions_angstrom": [[2.557, 3.432, 11.999], [10.273, 4.61, 9.781], [2.296, 0.42, 9.724], [2.556, 7.418, 8.936], [7.397, 0.997, 12.785], [10.606, 9.958, 14.54], [2.048, 0.667, 8.11], [3.734, 3.728, 6.176], [1.55, 9.536, 10.086], [0.396, 8.59, 7.892], [4.088, 7.032, 8.586], [5.14, 9.681, 7.057], [4.251, 5.845, 7.499], [0.397, 2.198, 12.99], [5.854, 0.553, 12.421], [7.126, 4.074, 12.617], [0.186, 7.28, 10.122], [1.005, 5.575, 11.904], [7.866, 5.01, 7.787], [4.957, 4.532, 6.86], [5.914, 10.472, 8.259], [8.245, 0.014, 9.436], [1.022, 4.642, 8.75], [4.654, 8.32, 7.796], [8.2, 1.586, 11.454], [6.131, 9.359, 10.458], [7.579, 8.41, 8.088], [7.849, 2.363, 8.526], [9.328, 6.175, 18.176], [9.134, 9.117, 6.015], [7.558, 2.176, 13.899], [1.551, 3.405, 7.838], [7.138, 4.386, 10.121], [1.189, 8.236, 9.24], [9.036, 8.171, 14.843], [10.304, 5.879, 10.845], [4.486, 7.97, 12.593], [7.139, 3.821, 8.606], [3.715, 5.662, 11.914], [9.204, 5.132, 5.644], [2.404, 4.897, 11.394], [6.347, 9.361, 5.982], [3.873, 10.435, 6.384], [2.301, 4.907, 9.753], [5.344, 0.277, 10.879], [7.524, 7.031, 5.901], [6.361, 6.346, 11.883], [1.546, 1.574, 10.556], [2.306, 0.413, 6.526], [3.812, 0.274, 10.348], [7.704, 5.474, 6.238], [7.001, 9.549, 9.082], [0.225, 5.644, 6.032], [2.143, 3.384, 6.296], [7.676, 8.526, 6.462], [5.615, 3.677, 8.077], [6.231, 4.824, 5.832], [2.024, 1.841, 5.792], [4.882, 6.863, 9.949], [6.066, 1.536, 10.137], [0.423, 7.21, 5.576], [0.58, 5.734, 7.625], [1.295, 9.807, 5.86], [1.266, 4.502, 5.467], [0.193, 8.676, 6.3], [4.851, 6.77, 11.565], [7.397, 5.193, 11.492], [7.678, 1.465, 9.906], [8.861, 5.891, 11.541], [8.946, 9.812, 14.798], [8.143, 10.232, 13.459], [1.745, 2.04, 12.103], [9.589, 7.848, 22.53], [2.826, 7.8, 18.294], [7.839, 10.6, 24.303], [6.092, 9.311, 23.924], [2.015, 2.313, 18.529], [2.594, 5.328, 22.34], [4.317, 6.963, 20.705], [4.343, 2.918, 24.362], [9.056, 4.058, 13.963], [4.236, 1.368, 20.509], [2.65, 1.106, 16.003], [9.596, 4.069, 23.928], [0.841, 1.484, 22.829], [6.097, 5.319, 22.343], [0.845, 2.918, 24.357], [2.84, 5.153, 18.871], [0.816, 4.166, 20.593], [7.831, 2.339, 20.802], [9.59, 9.312, 23.922], [9.779, 8.574, 20.336], [4.337, 10.602, 24.298], [7.841, 8.16, 24.35], [3.7, 10.672, 18.454], [4.1, 9.493, 20.447], [4.439, 3.948, 20.718], [9.763, 7.652, 18.615], [7.841, 6.728, 22.824], [7.709, 10.626, 17.994], [7.9, 7.852, 20.761], [8.922, 5.27, 19.426], [6.039, 8.517, 20.405], [0.873, 10.568, 17.427], [2.502, 8.144, 20.286], [4.338, 8.162, 24.35], [4.341, 5.357, 24.295], [2.502, 3.308, 20.26], [1.154, 1.156, 14.55], [0.837, 10.603, 24.294], [4.34, 6.731, 22.824], [6.312, 3.606, 17.139], [10.54, 5.381, 17.365], [7.845, 2.916, 24.364], [4.342, 1.484, 22.836], [0.843, 5.358, 24.291], [4.821, 5.435, 19.31], [6.095, 10.57, 22.345], [2.592, 7.85, 22.526], [6.096, 4.066, 23.93], [2.594, 2.598, 22.541], [6.764, 1.873, 18.143], [6.091, 7.844, 22.533], [0.797, 7.197, 20.759], [2.589, 10.574, 22.34], [9.594, 5.323, 22.34], [2.594, 4.069, 23.926], [6.094, 2.595, 22.548], [2.558, 9.583, 17.16], [1.099, 1.621, 20.749], [9.592, 2.598, 22.544], [7.843, 1.481, 22.837], [2.402, 4.127, 16.399], [9.305, 10.327, 19.256], [6.546, 4.279, 19.191], [2.59, 9.314, 23.919], [1.188, 9.603, 19.921], [5.975, 2.579, 20.044], [0.84, 6.733, 22.818], [7.846, 5.356, 24.298], [9.585, 10.573, 22.343], [9.444, 3.67, 20.424], [2.093, 5.999, 17.174], [0.842, 8.162, 24.346], [1.152, 7.947, 16.442], [6.77, 9.02, 17.162], [1.932, 7.995, 13.712], [5.418, 5.494, 17.21], [5.631, 7.416, 15.204], [3.85, 7.787, 14.437], [2.526, 1.013, 13.1], [8.138, 6.415, 17.055], [3.626, 9.268, 15.505], [7.934, 3.427, 13.49], [4.034, 10.698, 19.781], [6.446, 7.217, 16.908], [3.193, 6.447, 15.542], [5.866, 7.29, 18.811], [8.561, 10.622, 16.128], [4.958, 2.853, 15.903], [4.511, 3.116, 18.383], [9.841, 4.204, 15.661], [0.485, 0.991, 19.044], [6.534, 10.18, 19.58], [8.222, 3.832, 16.498], [10.786, 5.829, 14.899], [10.75, 2.627, 15.7], [9.766, 2.407, 18.848], [0.431, 7.682, 14.763], [3.338, 2.643, 16.908]]}, "run_times": ["melt and quench of 2 cells with the learned potential PET-MAD, 64 runs (170 atoms): 2,229 to 7,857 s each on 4 vCPUs (AMD EPYC, Intel Xeon).", "r²SCAN relaxation, 128 runs (170 atoms): 117 to 1,176 s each on 16 vCPUs (AMD EPYC, Intel Xeon).", "HSE06 single point, 4 runs (170 atoms): 427 to 1,407 s each on 16 vCPUs (AMD EPYC, Intel Xeon)."]}